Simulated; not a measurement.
{"material": "amorphous Sc₂O₃", "defect": "Ge in place of Sc", "method": "These results are calculated by density functional theory, in the hybrid HSE06 unless a key names another functional. The film is modelled by 6 periodic cells, with no surface, which were chosen from 11 for a low energy and a wide gap. First the learned potential PET-MAD-S 1.6 quenched them from the melt at about 300 K/ps, with springs to keep hot anions from pairing. r²SCAN then aged each by keeping whichever of over 100 local disturbances lowered it, and r²SCAN+rVV10 relaxed it to zero stress. Plain r²SCAN then relaxed its atoms once more. Each site is a random Sc atom of a cell. The film only relaxes about the defect, and isn't melted or annealed with it, so an impurity that was there during growth may be bonded otherwise. Our plane-wave PAW DFT code relaxed each charge at fixed volume and spin, first in r²SCAN (500 eV) from distorted starts and from the neighbouring charges' structures, and then in HSE06 (450 eV) from the best of those, at Γ. Spin–orbit coupling and zero-point motion are left out. Charged cells have Kumagai and Oba's correction, and vertical levels that of Gake et al., both in our own code, with the film's dielectric constants from perturbation theory in r²SCAN, at Γ in one to three of its cells.", "known_error": "In our tests, mostly on vacancies, H and main-group guests in oxides and nitrides, a site's thermodynamic level in HSE06 moved by 0.05 eV in VASP at the same structures (root mean square), by 0.2 in a cell four times as large, and by 0.2 with 60% more starts, which moved a mean of six sites by 0.1. Most hardly moved, and a few by 1 eV or more. Those starts moved HSE06's vertical levels by 0.4 eV, and formation energies in both HSE06 and r²SCAN by 0.2, apart from two sites in Si₃N₄. Where we compared them, HSE06's gaps of such cells lay from about 1.5 eV under measured ones (SiO₂ and AlN) to about 1 over (Nb₂O₅), so whether a level near an edge is in a real film's gap isn't settled.", "check_against_measurements": "In HSE06, eleven vertical levels in amorphous oxides were 0.9 eV from measured absorption, photoemission and detrapping energies (root mean square), which misses our bar of 0.6, though an absorption also has the attraction that these leave out. The error in a change was 1.2 eV, against 2.1 for predicting none. HSE06's thermodynamic levels in two silicate glasses failed against redox potentials in melts: under 80% of pairs were in order, and changes were worse than predicting none. A melt compensates each charge and these cells don't, and the errors follow the defect's charge, by about 1 eV for each unit.", "definitions": "A level is the Fermi level at which two relaxed charges are equal in energy, whatever barrier lies between them. A vertical level keeps the atoms of its first charge, and has no attraction between electron and hole. Each method's edges are its own highest filled and lowest empty levels of the same cell with nothing added. They can be tail states, and they and the film's own traps can lie on the miscoordinated atoms that a fast quench leaves. U is the level at which a charge gains an electron less that at which it loses one. It is given only at sites where every carrier is on or beside the defect, and the spin on the Ge changes in both steps with no bond between anions made or broken, so its mean needn't be the difference of the mean levels. A carrier counts as spread if under about half of it lies in a sphere of 15 atoms' volume. So small a cell can't hold a shallow, hydrogen-like state. A state with no unpaired electron is spin-restricted. Each method has its own state of each charge, which is the lowest that it found, except that one with a spread carrier has to be 0.7 eV lower to count, and one with a carrier trapped elsewhere 0.5 eV. Charges that weren't tried can be lower, as the film itself can trap further carriers. A bond is any contact within 0.45 Å of the covalent radii's sum that no third atom bridges at over 80°. Formation energies have the Fermi level at the method's own valence edge, and exchange atoms with Ge and hcp Sc. They leave out what the glass itself gained, where undoing the defect shows a gain. If the Ge held all the change, its formal valence would be the charge plus 3. An atom's spin or share is that in its Voronoi cell.", "charges_tried": ["+1", "0", "−1"], "site": "2 of 6", "place_angstrom": [5.55, 10.08, 0.5], "bonds_of_the_Sc_that_was_there_in_r2scan": "O at 2.01, O at 2.03, O at 2.08, O at 2.08, O at 2.18, O at 2.37 Å", "the_host_cells_atoms_by_number_of_bonds_in_r2scan": {"O": {"3": 11, "4": 45, "5": 7}, "Sc": {"5": 8, "6": 30, "7": 4}}, "structure_before_relaxing_made_from_the_r2scan_host": {"lattice_angstrom": [[10.679, -0.24, -0.028], [-0.235, 10.701, 0.098], [-0.025, 0.101, 10.913]], "positions_angstrom": {"O1": [5.92, 8.95, 7.25], "O2": [6.5, 0.96, 1.56], "O3": [4.73, 3.15, 10.09], "O4": [3.81, 9.25, 5.46], "O5": [9.81, 4.94, 9.51], "O6": [1.84, 2.61, 9.66], "O7": [7.62, 6.35, 4.8], "O8": [2.94, 4.02, 7.15], "O9": [4.9, 6.62, 2.49], "O10": [10.43, 7.69, 9.77], "O11": [0.27, 3.4, 7.5], "O12": [9.78, 7.19, 1.46], "O13": [8.66, 9.43, 6.65], "O14": [5.4, 3.87, 2.18], "O15": [4.37, 1.11, 4.86], "O16": [0.79, 4.89, 5.34], "O17": [3.0, 8.47, 8.51], "O18": [10.64, 4.6, 1.45], "O19": [6.37, 9.04, 4.39], "O20": [2.04, 5.55, 9.33], "O21": [6.69, 1.15, 6.98], "O22": [1.56, 1.5, 5.84], "O23": [7.28, 8.79, 1.49], "O24": [6.85, 0.42, 9.81], "O25": [7.48, 5.99, 2.14], "O26": [5.34, 8.42, 10.46], "O27": [2.29, 5.14, 2.94], "O28": [6.1, 3.7, 5.0], "O29": [8.24, 4.05, 6.85], "O30": [1.29, 0.36, 8.32], "O31": [7.5, 6.68, 7.44], "O32": [1.8, 9.59, 10.68], "O33": [0.9, 9.57, 5.97], "O34": [9.41, 0.89, 8.47], "O35": [2.54, 3.85, 0.85], "O36": [9.06, 3.63, 4.31], "O37": [9.48, 1.37, 5.72], "O38": [9.7, -0.19, 11.23], "O39": [3.92, 1.31, 7.78], "O40": [8.08, 3.59, 1.12], "O41": [8.03, 8.69, 9.21], "O42": [1.45, 1.08, 0.92], "O43": [2.27, 7.43, 3.95], "O44": [7.36, 2.96, 9.67], "O45": [1.53, 10.26, 3.21], "O46": [9.19, 9.48, 3.32], "O47": [4.82, 6.32, 5.17], "O48": [4.97, 6.29, 7.97], "O49": [2.33, 6.69, 6.5], "O50": [10.19, 6.74, 4.07], "O51": [10.32, 6.41, 6.93], "O52": [7.57, 6.5, 10.36], "O53": [10.01, 2.49, 10.49], "O54": [8.98, 1.26, 2.2], "O55": [6.88, 1.05, 4.25], "O56": [2.14, 6.92, 0.93], "O57": [3.67, 1.61, 2.14], "O58": [4.33, 9.41, 2.17], "O59": [0.57, 2.4, 3.29], "O60": [5.45, 3.69, 7.64], "O61": [4.99, 5.65, 10.79], "O62": [4.11, 0.42, 10.58], "O63": [3.42, 3.53, 4.47], "Sc64": [9.56, 3.13, 2.46], "Sc65": [4.39, 2.8, 6.05], "Sc66": [9.19, 6.71, 8.6], "Sc67": [9.34, 5.32, 5.41], "Sc68": [2.61, 10.26, 1.5], "Sc69": [2.02, 2.23, 7.72], "Sc70": [4.03, 4.77, 8.87], "Sc71": [5.4, 2.01, 3.08], "Sc72": [3.97, 7.75, 6.91], "Sc73": [6.36, 5.16, 6.64], "Sc74": [5.76, 1.93, 8.77], "Sc75": [3.26, 2.12, 0.15], "Sc76": [9.01, 8.55, 0.05], "Sc77": [1.72, 7.7, 9.99], "Sc78": [8.94, 5.42, 0.62], "Sc79": [-0.39, 10.89, 6.84], "Sc80": [1.17, 5.24, 7.44], "Sc81": [2.37, 3.09, 2.8], "Sc82": [7.77, 2.39, 5.55], "Sc83": [7.61, 10.4, 8.22], "Sc84": [6.18, 7.11, 0.94], "Sc85": [0.82, 4.22, 10.56], "Sc86": [7.37, 8.13, 5.98], "Sc87": [0.87, 7.71, 5.48], "Sc88": [8.61, 7.55, 3.05], "Sc89": [3.53, 5.56, 1.33], "Sc90": [5.51, 10.53, 5.68], "Sc91": [6.29, 7.58, 8.94], "Sc92": [2.85, 10.33, 9.07], "Sc93": [9.14, 3.12, 8.57], "Sc94": [0.04, 0.42, 2.34], "Sc95": [6.23, 3.95, 0.29], "Sc96": [0.89, 6.57, 2.48], "Sc97": [4.29, 8.16, 3.73], "Sc98": [7.44, 10.43, 3.02], "Sc99": [6.1, 5.31, 3.58], "Sc100": [2.54, -0.04, 4.89], "Sc101": [2.83, 5.45, 4.86], "Sc102": [0.22, 2.91, 5.29], "Sc103": [8.21, 1.5, 0.21], "Sc104": [0.36, 1.0, 10.06], "Ge105": [5.55, 10.08, 0.5]}}, "gap_in_hse06_ev": 5.66, "gap_in_r2scan_ev": 4.41, "levels": [{"charges": "+1/0", "above_valence_edge_in_hse06_ev": 4.6, "below_conduction_edge_in_hse06_ev": 1.07, "above_valence_edge_in_r2scan_ev": 3.73}, {"charges": "0/−1", "above_valence_edge_in_hse06_ev": 2.85, "below_conduction_edge_in_hse06_ev": 2.81, "above_valence_edge_in_r2scan_ev": 2.16}, {"charges": "+1/−1", "above_valence_edge_in_hse06_ev": 3.72, "below_conduction_edge_in_hse06_ev": 1.94, "above_valence_edge_in_r2scan_ev": 2.94}], "vertical_levels": [{"from_charge": "0", "to_charge": "+1", "above_valence_edge_in_hse06_ev": 1.65, "below_conduction_edge_in_hse06_ev": 4.02}, {"from_charge": "0", "to_charge": "−1", "above_valence_edge_in_hse06_ev": 4.25, "below_conduction_edge_in_hse06_ev": 1.41}, {"from_charge": "−1", "to_charge": "0", "above_valence_edge_in_hse06_ev": 1.56, "below_conduction_edge_in_hse06_ev": 4.11}], "u_by_charge_in_hse06_ev": {"0": -1.74}, "states_in_hse06": [{"charge": "+1", "unpaired_electrons": 0, "lowest_of_the_charges_tried_at_fermi_levels": "below 3.72 eV", "formation_energy_in_r2scan_ev": 2.95, "correction_included_in_hse06_ev": 0.05, "bonds_of_the_added_Ge": "O at 1.78, O at 1.78, O at 1.81, O at 1.93, O at 2.05 Å", "unpaired_electrons_tried_in_either_method": [0], "starts": {"HSE06": 1, "r²SCAN": 7}, "largest_force_ev_per_angstrom": 0.025, "relaxed_positions_of_atoms_that_moved_over_0.15_angstrom": {"O2": [6.57, 0.59, 1.32], "O23": [7.48, 8.65, 1.58], "O24": [6.69, 0.34, 9.76], "O26": [5.44, 8.64, 10.56], "O55": [6.77, 1.1, 4.16], "O58": [4.44, 9.43, 2.0], "Sc71": [5.19, 2.25, 3.37], "Ge105": [5.45, 10.17, 0.38]}}, {"charge": "0", "unpaired_electrons": 1, "carriers": "on or beside the defect", "formation_energy_in_r2scan_ev": 6.68, "bonds_of_the_added_Ge": "O at 1.82, O at 1.82, O at 1.87 Å", "atoms_with_most_spin": [{"atom": "Ge105", "spin": 0.42}, {"atom": "O2", "spin": 0.12, "from_the_added_atom_angstrom": 2.5, "bonds": "Sc at 2.10, Sc at 2.16, Sc at 2.17 Å"}, {"atom": "O58", "spin": 0.1, "from_the_added_atom_angstrom": 2.4, "bonds": "Sc at 1.98, Sc at 2.01 Å"}], "unpaired_electrons_tried_in_either_method": [1], "starts": {"HSE06": 1, "r²SCAN": 13}, "largest_force_ev_per_angstrom": 0.045, "relaxed_positions_of_atoms_that_moved_over_0.15_angstrom": {"O2": [6.29, 1.7, 1.25], "O14": [5.24, 4.02, 2.28], "O23": [7.47, 8.64, 1.6], "O26": [5.41, 8.61, 10.55], "O52": [7.67, 6.68, 10.4], "Sc95": [6.17, 3.7, 0.45], "Ge105": [5.53, 10.2, 0.33]}}, {"charge": "−1", "unpaired_electrons": 0, "carriers": "on or beside the defect", "lowest_of_the_charges_tried_at_fermi_levels": "above 3.72 eV", "formation_energy_in_r2scan_ev": 8.84, "correction_included_in_hse06_ev": 0.12, "bonds_of_the_added_Ge": "O at 1.88, O at 1.90, O at 1.92, Sc at 3.06 Å", "unpaired_electrons_tried_in_either_method": [0, 2], "starts": {"HSE06": 1, "r²SCAN": 20}, "largest_force_ev_per_angstrom": 0.032, "relaxed_positions_of_atoms_that_moved_over_0.15_angstrom": {"O2": [6.25, 1.96, 1.21], "O14": [5.17, 4.11, 2.26], "O23": [7.53, 8.55, 1.59], "O24": [6.74, 0.47, 9.68], "O26": [5.45, 8.62, 10.52], "O52": [7.68, 6.64, 10.36], "O54": [8.82, 1.23, 2.11], "O55": [6.8, 1.04, 4.07], "O58": [4.15, 9.53, 2.5], "Sc71": [5.33, 2.18, 3.04], "Sc95": [6.18, 3.8, 0.43], "Sc98": [7.37, 10.27, 2.9], "Sc103": [8.1, 1.6, 0.17], "Ge105": [5.67, 10.23, 0.36]}}]}